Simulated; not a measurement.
{"formula": "Na4Al3Ge3O12Cl", "space_group": "P-43n", "property": "lattice thermal conductivity", "of": {"temperature_K": 600}, "method": {"name": "the phonons' Boltzmann equation with three-phonon, four-phonon and isotope scattering, and wave-like tunnelling between branches, on forces from r²SCAN", "program": "The DFT code, phono3py 4.13 and FourPhonon 1.3, with our own scripts for the force constants", "known_error": "In our test of r²SCAN near 300 K on 7 crystals with such strongly damped phonons, it was typically a factor of 1.4 from the measured value, and mostly too low."}, "notes": ["The conductivity is a mean over directions, for the perfect lattice as it is at 0 K, whether or not that survives to this temperature.", "The force constants were fitted to the forces in 32 randomly displaced supercells, with Born charges found by perturbation theory with r²SCAN.", "The strongest bonds set the cubic forces' share, which says little of a loosely held atom.", "The carriers' medians are weighted by the heat that each mode carries, and that of the free path needn't be the product of the other two. These medians follow whichever modes still carry the heat, so more scattering can raise them.", "Branches are counted from the lowest at each wavevector.", "The phonons' mesh has 125 wavevectors, and a listed mode's share of the heat is that of all its equivalent wavevectors together. The modes nearest Γ also stand for the longer waves that the mesh misses, so their shares, and those of the lowest frequencies, depend on the mesh. The four-phonon rates are sampled at random, so the lifetime and share of a mode that is scattered mostly that way can be far off.", "Tunnelling between branches is in the conductivity, and is left out of the shares of the heat and of the medians.", "Wavevectors q are in the reciprocal axes of the conventional cell.", "The remaining notes are on the crystal's structure and ground state.", "The gap in r²SCAN is typically 20 to 30% too narrow, by our tests."], "caution": "Some of these results are doubtful; see the notes after them.", "structure": {"cell": {"a": 9.031}, "sites": [["Na", "8e", 0.1729, 0.1729, 0.1729], ["Al", "6c", 0.25, 0.5, 0], ["Ge", "6d", 0.25, 0, 0.5], ["O", "24i", 0.0746, 0.3572, 0.6434], ["Cl", "2a", 0, 0, 0]], "relaxed_in": "r²SCAN", "starting_structure": "a measured one from the Crystallography Open Database"}, "values": {"conductivity_W_per_m_K": 2.6, "isotopically_pure_conductivity_W_per_m_K": 2.6, "conductivity_in_100_nm_grains_W_per_m_K": 1.9, "frequency_below_which_heat_is_carried_in_100_nm_grains_cm-1": {"50%": 49, "90%": 128}, "percent_of_heat_by_the_lowest_three_branches_in_100_nm_grains": 71, "lattice_thermal_diffusivity_mm2_per_s": 1.1, "isochoric_heat_capacity_MJ_per_m3_K": 2.34, "heat_carriers": {"median_free_path_nm": 46, "median_speed_km_per_s": 2.7, "median_lifetime_ps": 11, "percent_of_heat_capacity_that_carries_half_the_heat": 0.37}, "frequency_below_which_heat_is_carried_cm-1": {"50%": 38, "90%": 100}, "percent_of_heat_by_frequency_cm-1": {"0 to 40": 53, "40 to 60": 25, "60 to 80": 9, "80 to 100": 3, "100 to 120": 2, "120 to 140": 2, "140 to 160": 1, "over 160": 5}, "percent_of_heat_by_branch": {"1": 34, "2": 30, "3": 15, "4": 5, "5": 3, "6": 0, "7 to 138": 13}, "modes_that_carry_the_most_heat": [{"branch": 1, "at": "q = (1/5, 1/5, 0)", "equivalent_wavevectors": 12, "frequency_cm-1": 27, "speed_km_per_s": 2.5, "lifetime_ps": 37, "percent_of_heat": 10.1}, {"branch": 2, "at": "q = (1/5, 0, 0)", "equivalent_wavevectors": 6, "frequency_cm-1": 24, "speed_km_per_s": 3.2, "lifetime_ps": 38, "percent_of_heat": 10.0}, {"branch": 1, "at": "q = (1/5, 0, 0)", "equivalent_wavevectors": 6, "frequency_cm-1": 24, "speed_km_per_s": 3.2, "lifetime_ps": 38, "percent_of_heat": 10.0}, {"branch": 3, "at": "q = (1/5, 0, 0)", "equivalent_wavevectors": 6, "frequency_cm-1": 40, "speed_km_per_s": 5.2, "lifetime_ps": 12, "percent_of_heat": 7.9}, {"branch": 2, "at": "q = (1/5, 1/5, 0)", "equivalent_wavevectors": 12, "frequency_cm-1": 34, "speed_km_per_s": 2.9, "lifetime_ps": 21, "percent_of_heat": 7.8}, {"branch": 3, "at": "q = (1/5, 1/5, 0)", "equivalent_wavevectors": 12, "frequency_cm-1": 59, "speed_km_per_s": 5.4, "lifetime_ps": 3.9, "percent_of_heat": 4.8}, {"branch": 2, "at": "q = (2/5, 1/5, 1/5)", "equivalent_wavevectors": 24, "frequency_cm-1": 53, "speed_km_per_s": 2.7, "lifetime_ps": 8.6, "percent_of_heat": 4.0}, {"branch": 1, "at": "q = (1/5, 1/5, 1/5)", "equivalent_wavevectors": 8, "frequency_cm-1": 36, "speed_km_per_s": 2.7, "lifetime_ps": 19, "percent_of_heat": 3.6}], "heat_capacity_weighted_anharmonic_linewidth_percent_of_frequency": 5.1, "cubic_forces_at_classical_thermal_displacements_percent_of_harmonic": 23, "four_phonon_percent_of_heat_carrying_phonons_scattering": 21, "tunnelling_percent_of_conductivity": 23}, "ground_state": {"method": "r²SCAN", "program": "dft", "energy_above_hull_meV_per_atom": 0, "magnetic_order": "none"}, "notes_on_the_results": {"notes": ["The conductivity would be 23% higher without four-phonon scattering, and unchanged in the relaxation-time approximation.", "Our own correction for the longest sound waves, which phono3py's mesh samples poorly, gives 17% of the conductivity.", "The grains' walls are taken to scatter every phonon. The conductivity in grains includes 0.60 W/(m K) of tunnelling, which was calculated again with the walls' scattering added to the modes' widths.", "Tunnelling isn't calculated again for the mean values without four-phonon scattering and with one isotope of each element, but is held at 0.60 W/(m K).", "By the fitted force constants, the lowest optical mode at Γ is 79 cm⁻¹, with 51% of its kinetic energy on Cl and 35% on Na; and the lowest mode of the waves that double the cell, at M, is 55 cm⁻¹, with 28% of its kinetic energy on Ge, 28% on O, 19% on Cl and 17% on Na. A mode can be low because its atoms are heavy, so these shares needn't show which atom is held most loosely.", "At 600 K its phonons are strongly damped. Heat then also shifts their frequencies, which is left out, and can change the value by a third or more.", "A separate calculation of its harmonic spectrum, by frozen waves, found no imaginary mode at its own wavevectors."]}, "run_times": {"this_property": ["Drawing of randomly displaced supercells: 3 s on 4 vCPUs (AMD EPYC).", "r²SCAN single point, 36 runs: from 10 s (138 atoms, 1 k-point) to 68 s (230 atoms, 4 k-points) on 16 vCPUs (AMD EPYC), summing to 14 min.", "r²SCAN DFPT permittivity and Born charges with their ground state (46 atoms, 3×3×3 k-mesh, further k-points of its own for the field's response): 32 s on 16 vCPUs (AMD EPYC).", "phono3py and FourPhonon, phonon Boltzmann transport with three-phonon scattering and randomly sampled four-phonon processes, after a fit of force constants to given forces (46 atoms, 125 three-phonon q-points): 2.8 min on 16 vCPUs (Intel Xeon).", "Together these used 4.6 vCPU-hours."]}}